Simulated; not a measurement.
{"formula": "CoS2", "space_group": "Pa-3", "property": "the elastic constants, and the bulk, shear and Young's moduli", "method": {"name": "small strains, starting from the crystal as relaxed in PBEsol", "program": "our DFT code", "run_in": "PBEsol", "as_run": ["Our DFT code strained the relaxed crystal, in PBEsol."], "in_general": "The cell is strained slightly along each independent direction, its atoms are relaxed, and the elastic constants are read from the stresses, in the ground state's own method and magnetic order. The moduli are Hill's means for a dense polycrystal at 0 K. They say how a perfect crystal gives at first, and nothing of when it yields or breaks. Our DFT code, VASP or ABINIT gives the forces and stresses, and our own scripts fit the constants to them. Outside our DFT code they also relax the atoms, and they correct VASP's stress for its cutoff.", "caveats": ["The ground state's runs didn't search the filling of the open d or f shell, so a state of lower energy, perhaps with a gap, may have been missed."]}, "notes": ["Our DFT code strained the relaxed crystal, in PBEsol."], "values": {"bulk_modulus_in_GPa": 140, "shear_modulus_in_GPa": 90, "Young's_modulus_in_GPa": 223}, "structure": {"cell": {"a": 5.398}, "sites": [["Co", "4a", 0, 0, 0], ["S", "8c", 0.3828, 0.3828, 0.3828]], "relaxed_in": "PBEsol", "starting_structure": "a measured one from the Crystallography Open Database"}, "notes_on_the_results": {"notes": ["Elastic constants in GPa (atoms relaxed under strains of about 2%): C₁₁ = 276, C₁₂ = 72.3, C₄₄ = 83.6.", "A polycrystal, by Hill's mean: bulk modulus 140 GPa, shear modulus 90.4 GPa, Young's modulus 223 GPa, Poisson's ratio 0.23."]}, "run_times": {"this_calculation": ["Our DFT code, PBEsol relaxation in a fixed cell for the elastic constants, 3 runs (12 atoms, 13×13×13 k-mesh, spin-polarised): from 33 s (1 step) to 10 min (4 steps) on 16 vCPUs, summing to 14 min."]}}